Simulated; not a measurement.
{"formula": "CoNbTe5", "space_group": "Cmcm", "property": "optical response and colour of a metal", "method": {"name": "r²SCAN+rVV10", "program": "dft", "known_error": "In our tests on 21 metals, its reflectance near 633 nm missed the measured one by 4 percentage points in the median, but by 19 to 28 in copper, TiN and AuAl₂, and in an earlier test by 38 in VN."}, "notes": ["The spectrum is that of independent particles, without local fields or spin–orbit coupling. The free electrons' damping isn't calculated, but taken as 0.1 eV. The transitions between bands are smeared by 0.1 eV, and their lifetimes, which would smooth peaks and dips, are left out.", "A reflectance is a flat surface's at normal incidence, and the colour is that of its mirror reflection in daylight. They and ε are means over polarisations. The film is free-standing and has that mean ε, and the sunlight is AM1.5G. The sphere is far smaller than the wavelength, and a value for a range is a mean over photon energy. The dip is the lowest clear local minimum from 390 to 750 nm, and its place is only rough.", "Local fields would change ε most for light polarised perpendicular to its layers.", "The lowest plasmon is taken as the first energy at which ε₁ rises through zero with an ε₂ under 2, or under 5 if that zero is sharp. The strongest peak of energy loss can lie far higher. Over 8 eV ε₁ often grazes zero, so the plasmon can be many eV wide, and another zero could have counted. Its energy hasn't been tested against measurement."], "structure": {"cell": {"a": 3.622, "b": 13.152, "c": 15.273}, "sites": [["Co", "4a", 0, 0, 0], ["Nb", "4c", 0, 0.4838, 0.25], ["Te", "4c", 0, 0.8224, 0.25], ["Te", "8f", 0, 0.0968, 0.1416], ["Te", "8f", 0, 0.3916, 0.0712]], "relaxed_in": "r²SCAN+rVV10", "starting_structure": "a guess, made by putting other elements into another crystal's structure, and relaxing or resizing it with learned potentials"}, "values": {"unscreened_plasma_energy_of_free_electrons_eV": 2.84, "least_unscreened_plasma_energy_over_polarisations_eV": 1.95, "polarisation_of_plasmon_and_onset": "along a", "lowest_plasmon_eV": 18.39, "interband_onset_eV": null, "reflectance_percent": {"450 nm": 42, "550 nm": 43, "633 nm": 44, "650 nm": 44}, "permittivity_at_633_nm": {"ε1": 6.7, "ε2": 16}, "dip_in_reflectance": {"wavelength_nm": 720, "reflectance_percent": 42}, "interband_ε2": {"0.5 eV": 34, "0.75 eV": 23, "1 eV": 22, "1.25 eV": 17, "1.5 eV": 14, "2 eV": 15, "3 eV": 13, "5 eV": 7.7}, "colour_CIELAB": {"L*": 72, "a*": 1, "b*": 1, "C*": 1}, "sunlight_absorbed_by_an_opaque_piece_percent": 54, "daylight_through_a_10_nm_film_percent": 31, "width_of_hyperbolic_range_eV": 0.0, "absorption_of_a_small_sphere_in_water_um2_per_um3": {"400 to 700 nm": 13, "700 to 1350 nm": 6.3}, "mean_interband_ε2_from_800_to_2500_nm": 21}, "ground_state": {"method": "r²SCAN+rVV10", "program": "dft", "energy_above_hull_meV_per_atom": 29, "magnetic_order": "none"}, "notes_on_the_results": {"notes": ["The free electrons' plasma energy is 2.84 eV (4.0 along a, 2.0 along b and 2.2 along c). The plasmon is given for light polarised along a, where the crystal conducts best. That polarisation's ε₁ first rises through zero at 0.90 eV, but with an ε₂ of 23 that is too damped to count as a plasmon. The lowest zero that is sharp, or has little loss, is the plasmon at 18.39 eV.", "For light polarised along a, the ε₂ of the transitions between bands is already over 1 at 0.3 eV, the lowest energy that is looked at, so no onset is given. A clear window, in which it stays under 1 just above the plasmon, is looked for only where the plasmon lies under 5 eV.", "At 633 nm, by axis, ε is 5.2 + 18i along a, 8.4 + 8.8i along b and 6.6 + 21i along c. Depending on the polarisation, it reflects 48% along a, 35% along b and 50% along c, a contrast of 16 points by the unrounded values.", "The absorption of a small sphere of it in water has no strong, clear peak between 0.5 and 5 eV, but rises to 59 μm² per μm³ by 5 eV. The sphere's plasmon needs ε₁ near −3.5 and a small ε₂.", "From 3.48 eV to 5.50 eV, ε₁ is negative for one polarisation and positive for another, and that is the widest of several such stretches. But to count as hyperbolic it has to be larger in size than ε₂ in both, and no such range is 0.05 eV wide. Within that stretch it comes nearest at 4.96 eV, where ε is −0.52 + 7.6i along a, 3.1 + 7.6i along b and −3.2 + 7.4i along c."]}, "run_times": {"this_property": ["r²SCAN+rVV10 single point with independent-particle optics (14 atoms, 225 k-points, 232 bands, k·p interpolation between the k-points): 95 s on 16 vCPUs (AMD EPYC)."]}}